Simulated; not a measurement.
{"material": "amorphous Si₆₀B₂₃Al₁₇ oxynitride with 35% N", "family": "silicate glasses and oxynitrides", "design": {"base": "Si", "second": "Al", "second_percent": 17, "third": "B", "third_percent": 23, "fourth": null, "fourth_percent": 0, "nitrogen": 35}, "nominal_atomic_percent": {"Al": 6.71, "B": 9.08, "N": 21.18, "O": 39.33, "Si": 23.7}, "method": "One cell of this glass, which learned potentials quenched from the melt and DFT then relaxed. One cell's values scatter about the glass's. Springs kept the hot anions from pairing. So fast a quench leaves more disorder than a real glass has, and the composition may really crystallise or unmix. VASP then calculated the cells in r²SCAN+rVV10 at one k-point, without spin. A cell counts as relaxed if no force is over 0.15 eV/Å. A learned potential proposes how the ions follow a strain or a field, and directions in which it slides are pinned. That can leave one cell's modulus a fifth too high. The moduli are Voigt's averages, an upper bound. Neighbours are counted within 1.32 times the cation's usual distance to its three nearest anions, and their means are over the cations. The mean bond length averages each kind of bond's median. The formation energy is from the elements' crystals and molecules, whose runs had their own cutoff and k-meshes, with no correction. The electrons' responses are plain r²SCAN's. The spectrum is of independent electrons on a finer mesh, with the empty bands raised by HSE06's shift. Tauc's line is fitted where α is 30,000 to 200,000 per cm, and no gap is given where it ends well below the cells' lowest transitions. The index is at 633 nm, from ε∞ in a finite field, with that spectrum's dispersion.", "check_against_measurements": {"summary": "Against measurements on dense films and bulk glasses of oxides and oxynitrides, this method's mean error, and its root-mean-square error in a change, were: density 1% low and 5% (45 cases); Young's modulus 18% low and 21% (29 cases); index 1% high and 3% (34 cases); dielectric constant κ 3% low and 37% (76 cases); Tauc gap 13% low and 23% (31 cases, and 1 with no value). Over amorphous materials of all sorts, they were 1% high and 2% for 50 bond lengths, and 1% high and 13% for 53 coordination numbers. No formation energy or thermal conductivity was compared.", "properties": {"density": {"bar": "met", "least_change_taken_as_resolved": "12%"}, "Young's modulus": {"bar": "missed, with an error in a change of 21% (23% among films), against a bar of 11% and 64% for predicting no change", "least_change_taken_as_resolved": "26%"}, "refractive index": {"bar": "missed, with an error in a change of 4.1% among films, against a bar of 3.5% and 19% for predicting no change", "least_change_taken_as_resolved": "7%"}, "dielectric constant κ": {"bar": "missed, with an error in a change of 37% (45% among films), against a bar of 15% and 90% for predicting no change", "least_change_taken_as_resolved": "57%"}, "Tauc gap": {"bar": "missed, with an error in a change of 23%, against a bar of 9% and 39% for predicting no change", "least_change_taken_as_resolved": "26%"}, "mean bond length": {"bar": "missed, with an error in a change of 2.7% among films, against a bar of 2% and 22% for predicting no change", "least_change_taken_as_resolved": "4%"}, "mean coordination number": {"bar": "missed, with an error in a change of 13% (15% among films), against a bar of 10% and 69% for predicting no change", "least_change_taken_as_resolved": "17%"}}}, "caution": "Some of these results are doubtful; see the notes after them.", "atoms_in_the_cell": {"Al": 7, "B": 9, "N": 22, "O": 39, "Si": 24}, "density_g_per_cm3": 2.484, "youngs_modulus_gpa": 114.397, "mean_coordination": 3.75, "mean_bond_length_angstrom": 1.651, "formation_energy_ev_per_atom": -2.139, "static_dielectric_constant": 5.508, "refractive_index": 1.673, "tauc_gap_ev": 5.192, "bulk_modulus_gpa": 74.996, "shear_modulus_gpa": 45.914, "electronic_dielectric_constant": 2.749, "hse06_gap_between_levels_at_gamma_ev": 4.932, "failures": [], "structure_from_the_learned_potential": {"cubic_cell_side_angstrom": 10.818, "positions_angstrom": {"Al": [[7.816, 6.85, 7.558], [10.281, 1.915, 7.735], [0.264, 0.099, 1.41], [6.115, 10.597, 1.686], [2.885, 0.432, 2.174], [7.133, 7.4, 2.386], [9.988, 4.731, 8.893]], "B": [[10.476, 7.43, 6.42], [9.107, 6.098, 5.297], [4.21, 2.461, 4.959], [0.877, 8.218, 8.555], [8.819, 0.18, 0.831], [4.805, 5.452, 0.21], [0.999, 2.778, 2.149], [6.055, 7.5, 5.061], [6.684, 7.079, 10.081]], "N": [[5.501, 6.696, 0.094], [1.676, 4.002, 5.501], [1.412, 1.444, 1.863], [1.479, 6.694, 1.152], [1.5, 9.538, 2.075], [2.295, 10.291, 6.775], [6.711, 7.693, 8.8], [10.144, 0.306, 6.828], [3.732, 7.816, 2.366], [0.259, 8.462, 7.269], [1.98, 4.78, 10.411], [1.816, 3.989, 2.4], [3.265, 1.855, 5.877], [4.814, 4.341, 10.106], [4.356, 0.344, 1.161], [3.189, 3.819, 7.932], [7.992, 5.806, 2.026], [6.23, 8.748, 1.576], [9.069, 5.125, 4.46], [10.037, 5.249, 10.644], [5.645, 2.304, 5.112], [9.105, 7.093, 6.287]], "O": [[3.083, 2.276, 10.275], [7.196, 4.282, 6.328], [4.222, 8.752, 7.828], [9.571, 1.5, 4.409], [0.413, 9.828, 4.816], [7.448, 4.101, 10.778], [9.912, 10.536, 0.135], [1.133, 2.198, 7.652], [6.369, 7.457, 6.443], [2.776, 10.701, 4.027], [0.443, 6.633, 5.582], [3.476, 8.533, 0.141], [10.483, 3.048, 2.363], [4.76, 6.154, 8.041], [9.415, 3.077, 8.742], [7.513, 0.304, 5.67], [4.899, 10.601, 5.536], [6.329, 0.313, 3.334], [8.792, 2.409, 6.647], [2.603, 6.159, 6.772], [3.973, 5.33, 1.321], [9.394, 0.7, 2.092], [3.732, 3.14, 3.885], [7.94, 6.767, 10.502], [8.42, 5.212, 8.139], [0.323, 4.974, 7.626], [6.991, 7.54, 4.12], [4.679, 4.667, 5.876], [6.401, 4.727, 3.921], [2.254, 8.128, 4.434], [4.712, 7.475, 4.901], [1.792, 9.124, 9.057], [3.012, 5.707, 3.916], [3.812, 0.103, 9.186], [0.569, 7.123, 9.32], [5.68, 1.85, 10.305], [8.041, 3.086, 2.867], [7.522, 0.202, 0.678], [6.764, 3.078, 8.469]], "Si": [[8.963, 0.982, 5.801], [5.349, 7.634, 7.822], [4.229, 1.109, 10.452], [8.0, 3.611, 7.603], [9.319, 2.119, 2.95], [2.382, 8.141, 1.34], [6.032, 3.962, 5.293], [2.256, 2.903, 6.777], [7.934, 4.687, 3.31], [8.415, 5.389, 0.425], [3.196, 3.785, 9.66], [1.2, 5.43, 6.362], [0.723, 6.046, 10.548], [3.844, 5.19, 7.163], [3.062, 9.806, 8.292], [3.329, 0.205, 5.642], [0.563, 9.985, 6.481], [4.825, 8.01, 1.03], [2.365, 5.129, 1.26], [2.477, 4.191, 3.962], [6.138, 0.673, 4.863], [1.628, 9.455, 3.821], [6.21, 3.353, 9.968], [3.493, 7.226, 3.899]]}}, "structure_relaxed_by_dft": {"cubic_cell_side_angstrom": 10.816, "positions_angstrom": {"Al": [[7.826, 6.876, 7.562], [10.275, 1.908, 7.734], [0.259, 0.086, 1.428], [6.102, 10.598, 1.677], [2.883, 0.442, 2.184], [7.136, 7.401, 2.38], [9.974, 4.731, 8.882]], "B": [[10.473, 7.441, 6.411], [9.092, 6.122, 5.293], [4.202, 2.462, 4.96], [0.871, 8.23, 8.559], [8.809, 0.158, 0.824], [4.808, 5.443, 0.215], [0.99, 2.772, 2.135], [6.071, 7.5, 5.058], [6.688, 7.08, 10.082]], "N": [[5.509, 6.682, 0.104], [1.668, 3.999, 5.511], [1.404, 1.438, 1.863], [1.481, 6.689, 1.162], [1.505, 9.537, 2.085], [2.293, 10.286, 6.773], [6.707, 7.707, 8.808], [10.14, 0.3, 6.832], [3.743, 7.806, 2.369], [0.266, 8.458, 7.271], [1.981, 4.781, 10.41], [1.801, 3.98, 2.398], [3.276, 1.855, 5.894], [4.811, 4.329, 10.114], [4.348, 0.346, 1.165], [3.191, 3.819, 7.937], [8.007, 5.809, 2.025], [6.241, 8.75, 1.55], [9.071, 5.133, 4.474], [10.044, 5.238, 10.639], [5.64, 2.304, 5.087], [9.095, 7.133, 6.274]], "O": [[3.071, 2.266, 10.269], [7.189, 4.267, 6.316], [4.209, 8.745, 7.819], [9.604, 1.495, 4.407], [0.405, 9.805, 4.815], [7.455, 4.087, 10.781], [9.913, 10.496, 0.15], [1.129, 2.194, 7.662], [6.383, 7.479, 6.443], [2.764, 10.723, 4.029], [0.447, 6.636, 5.583], [3.473, 8.518, 0.142], [10.465, 3.037, 2.346], [4.775, 6.153, 8.032], [9.405, 3.077, 8.731], [7.521, 0.3, 5.651], [4.9, 10.596, 5.519], [6.337, 0.31, 3.321], [8.796, 2.408, 6.639], [2.612, 6.156, 6.766], [3.969, 5.32, 1.329], [9.382, 0.695, 2.091], [3.704, 3.134, 3.889], [7.95, 6.744, 10.476], [8.411, 5.222, 8.122], [0.329, 4.992, 7.641], [7.003, 7.574, 4.112], [4.668, 4.65, 5.867], [6.396, 4.758, 3.913], [2.291, 8.154, 4.453], [4.73, 7.413, 4.901], [1.77, 9.16, 9.061], [2.962, 5.716, 3.905], [3.824, 0.097, 9.185], [0.574, 7.139, 9.336], [5.674, 1.846, 10.299], [8.028, 3.088, 2.9], [7.514, 0.199, 0.664], [6.763, 3.073, 8.466]], "Si": [[8.971, 0.98, 5.794], [5.354, 7.642, 7.823], [4.224, 1.103, 10.457], [7.996, 3.611, 7.594], [9.305, 2.117, 2.955], [2.384, 8.134, 1.354], [6.028, 3.963, 5.272], [2.255, 2.898, 6.785], [7.941, 4.703, 3.322], [8.425, 5.378, 0.426], [3.19, 3.78, 9.665], [1.2, 5.435, 6.364], [0.73, 6.048, 10.549], [3.853, 5.184, 7.163], [3.057, 9.806, 8.293], [3.333, 0.207, 5.649], [0.56, 9.981, 6.482], [4.831, 8.003, 1.027], [2.364, 5.124, 1.269], [2.452, 4.189, 3.964], [6.141, 0.675, 4.85], [1.634, 9.458, 3.826], [6.212, 3.348, 9.967], [3.498, 7.217, 3.905]]}}, "notes_on_the_results": {"known_limit": "Over the 6 cells of amorphous Si₆₀B₂₃Al₁₇ oxynitride with 35% N, 8 of the 54 B atoms have only two neighbours. The learned potential's fast quench often leaves such atoms, so boron's coordination here, and the properties that depend on it, needn't be a real glass's."}, "run_times": ["melt and quench on the learned potential PET-MAD-S 1.6 (with VASP's single points, to correct its pressure), 6 runs (96 to 104 atoms): 4,041 to 5,951 s each on 4 vCPUs (AMD EPYC).", "r²SCAN+rVV10 relaxation in VASP, 6 runs (96 to 104 atoms): 115 to 322 s each on 16 vCPUs (AMD EPYC, Intel Xeon).", "r²SCAN response to a field in VASP, 4 runs (96 to 101 atoms): 503 to 702 s each on 16 vCPUs (AMD EPYC).", "r²SCAN+rVV10 force constants in VASP, 4 runs (96 to 101 atoms): 294 to 602 s each on 16 vCPUs (AMD EPYC, Intel Xeon).", "r²SCAN+rVV10 elastic constants in VASP, 6 runs (96 to 104 atoms): 373 to 671 s each on 16 vCPUs (AMD EPYC, Intel Xeon).", "HSE06 levels in VASP, 4 runs (96 to 101 atoms): 61 to 114 s each on 16 vCPUs (AMD EPYC, Intel Xeon).", "r²SCAN optical spectrum in VASP, 4 runs (96 to 101 atoms): 239 to 571 s each on 16 vCPUs (AMD EPYC, Intel Xeon)."]}